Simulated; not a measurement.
{"defect": "interstitial O", "place": "6.2 Å into the amorphous Al₂O₃ from interface 1, the upper cation-terminated (001) face of GaAs under Al₂O₃", "stack": "Al₂O₃ on Ga-terminated GaAs(001)", "series": ["interstitial O in a stack of Al₂O₃ on Ga-terminated GaAs(001), by its depth at interface 2, the lower cation-terminated (001) face of GaAs under Al₂O₃"], "model": "The clean cell has 257 atoms and is 11.3 × 11.3 Å in the plane. It repeats 18 Å of GaAs and 13 Å of amorphous Al₂O₃, with no vacuum. The cell is a periodic stack of 18 Å of GaAs(001), at its own r²SCAN lattice in the plane, and 13 Å of amorphous Al₂O₃, of about 3.2 g/cm³. The channel's two faces have 31 Ga–O and 2 Ga–H bonds. The film has just enough oxygen to close every shell. The learned potentials NEP89 and PET-MAD melted the film and cooled it over about 140 ps, with restraints that kept the faces' chosen bonds, the layers and a small dipole, and kept it from crystallising. It was chosen from several such quenches for a clean gap and a weak field in the channel, in r²SCAN. r²SCAN made and undid 24 defects in it, to let it settle, and relaxed its atoms and its period. A real interface has many local structures, and this is only one model.", "method": "Plane-wave PAW DFT in our DFT code, with waves that fade out about a cutoff of 510 eV and end at 561, the one k-point (¼, ¼, ¼) and 0.01 eV of Gaussian smearing. The meta-GGA r²SCAN and the screened hybrid HSE06 each relaxed all the atoms, at a fixed lattice. The learned potential PET-MAD, which knows no charge, relaxed 172 starts near this site and proposed 32 forms. Rough neutral single points, and then the relaxed states' orbitals, suggested which charges could be stable with the Fermi level between about -1.7 and 2.6 eV on HSE06's scale below. No charge past ±4 was tried, nor past ±2 in a cell that differs from the clean one only by an O atom or an added H. r²SCAN relaxed the likeliest forms, and some that were built by rule, with the charge 0, −1 or −2. In each charge that it held, it also relaxed any new form among the lowest two that another learned potential found from those forms and 32 or more distortions. That search had two rounds, whose starts and forms are counted together, repeats included. The second had more and other distortions, and handed up to twice as many forms to r²SCAN. HSE06 relaxed the lowest of them and further starts, with the charge 0, −1 or −2. Each charge's lowest state was then solved again, in every functional, with a free spin and a search for lower electronic states. A charge counts only if it stays at the defect. Its periodic images are removed by this study's own solution of Komsa and Pasquarello's model, with a Gaussian charge and a fitted dipole between layers of calculated permittivity, lined up at the far atoms. As a check, HSE06 relaxed each state again in a cell of twice the area, without that search. A layer's band edges are calculated apart, in the same functional on a k-mesh, and lined up by the potential at its inner atoms. They are the bulk material's, and lack a thin layer's confinement, though a monolayer's are those of the lone sheet. A crystal's have r²SCAN's shift from spin–orbit coupling, which nothing else has, and a glass's lie in the tails of its bands. No energy has vibrations or temperature.", "known_errors": "Against 10 measured levels of dangling bonds at Si and SiC under SiO₂, HSE06 was 0.58 eV off on average (28% of the gap). That failed our check, as it did no better between like cases than predicting no change. On Si its +1/0 levels were on average 0.31 eV too low (28%), and its 0/−1 levels 0.13 eV too high (12%). On SiC those of a C adatom over a second-layer C, which may not be the measured centre, were 2.01 eV too high (62%). Against 46 measured levels of main-group defects in bulk crystals, placed in the middle of such stacks' channels, HSE06 gave a value for 43, and was 0.13 eV off on average (7% of the gap). That missed our marks, but beat predicting no change between like cases. Against 24 measured levels of transition metals placed likewise, HSE06 was 0.18 eV off on average (13% of the gap). That passed our check. Against 9 measured levels in insulators, which are less surely assigned, HSE06 gave a value for 7, and was 0.54 eV off on average (8% of the insulator's calculated gap), mostly too low. That missed our marks, but beat predicting no change between like cases. Against 36 measured valence offsets at insulators, HSE06 was 0.73 eV off on average (36% of their size), mostly too low. That missed our marks, but beat predicting no change between like cases. HSE06's isotropic hyperfine couplings were a median of 22% from 9 measured ones. That missed our marks, but beat predicting no change between like cases. This stack's HSE06 barrier for holes from GaAs into amorphous Al₂O₃, as a mean over its interfaces, is 0.04 eV (1%) under the median of 3 laboratories' measurements, which span 0.7 eV. This stack's HSE06 barrier for electrons from the valence edge of GaAs into amorphous Al₂O₃, as a mean over its interfaces, is 0.83 eV (24%) under the median of 2 laboratories' measurements. A 4×4 k-mesh moved r²SCAN's formation energies of seven defects by up to 0.03 eV (about 1%) in a stack on Si that is 12 Å wide, and a Si vacancy's by 0.18 eV (about 5%) in one of 11 Å. The search for forms had one round unless the method says two, and it can miss a lower one, above all in a glass. After one round, a harder search put some charge over 0.1 eV lower in r²SCAN in 18 of 70 random defects, by 0.55 eV on average (19% of those formation energies) and up to 1.3. After two, a third round did so in 8 of 50 others, by 0.47 eV on average (23% of those formation energies) and up to 1.0. A state with fewer than two unpaired electrons had our DFT code's light search for lower electronic states, and its standard one lowered none of 180 such states. In 139 defects, VASP's r²SCAN levels on the same structures differed by 0.02 eV on average (0.8% of the first layer's HSE06 gap).", "notes": ["In HSE06's charge −2 the added atom has displaced one of the stack's own, which leaves O130 as the interstitial. ", "A cell of twice the area moves HSE06's energy of charge −2 by -0.19 eV, so the values aren't converged to better than that.", "The defect may have further levels in its own layer's wider gap, since a charge whose orbital lies in the bands of GaAs can't be kept on it here.", "In charge −2 it lies 1.9 Å into the amorphous Al₂O₃ from interface 2, the lower cation-terminated (001) face of GaAs under Al₂O₃.", "At a level outside the gap of GaAs, one of the two charges would in time give its carrier to those bands. It stays at the defect here, since this thin cell's gap is wider or its own atoms hold it."], "conventions": "Edges, levels and orbitals count from each functional's own valence edge of GaAs, where that layer comes nearest to the defect. A formation energy has the Fermi level there, and exchanges atoms with O₂ molecules. Atoms keep their numbers in the clean stack. The near atoms' places count from the defect's centre, with z across the layers. Each is at its periodic image nearest that, so a bond may cross the cell's edge. An IAO charge is an atom's charge in our DFT code's intrinsic atomic orbitals. A distortion includes any shift of whole layers against each other, which so small a cell can exaggerate.", "band_edges_eV": {"HSE06": {"GaAs": {"valence": 0.0, "conduction": 1.25}, "amorphous Al₂O₃": {"valence": -2.8, "conduction": 2.63}}, "HISS": {"GaAs": {"valence": 0.0, "conduction": 1.62}, "amorphous Al₂O₃": {"valence": -3.3, "conduction": 3.2}}, "TASK": {"GaAs": {"valence": 0.0, "conduction": 1.56}, "amorphous Al₂O₃": {"valence": -2.37, "conduction": 3.75}}, "r²SCAN": {"GaAs": {"valence": 0.0, "conduction": 0.85}, "amorphous Al₂O₃": {"valence": -2.18, "conduction": 2.19}}, "G₀W₀ from HSE06, in the bulk crystal, on HSE06's scale, with no like correction to the defect's levels": {"known_error": "G₀W₀'s edges aren't shown to be better than the hybrids'. It has no vertex terms or vibrations, its gap of Si is 1.41 eV, or 26% over the 1.12 measured at room temperature, and a start from r²SCAN made seven crystals' gaps 6 to 15% narrower.", "GaAs": {"valence": -0.58, "conduction": 0.91}}}, "lowest held charges as the Fermi level rises through the gap of GaAs": {"HSE06": ["−2"], "HISS": ["−2"], "TASK": ["−2"], "r²SCAN": ["−2"]}, "charge_transition_levels": [{"charges": "0/−2", "eV": {"HSE06": -0.34, "HISS": -0.2, "TASK": -0.89, "r²SCAN": -0.66}, "against GaAs": {"under the valence edge": ["HSE06", "HISS", "TASK", "r²SCAN"]}, "in_HSE06": {"both_charges_can_be_the_lowest": true, "mass_weighted_distortion_angstrom_root_u": 18.8, "note": "The two charges differ in their bonds, so the distortion and any relaxation energy include that rebonding, which may have a barrier.", "from the edges of GaAs, eV": {"over_valence": -0.34, "under_conduction": 1.59}, "from the edges of amorphous Al₂O₃, eV": {"over_valence": 2.46, "under_conduction": 2.97}, "eV in a cell of twice the area": -0.41}}], "charge_states": [{"charge": "0", "formation_energy_eV": {"HSE06": 0.62, "HISS": 0.5, "r²SCAN": 0.49}, "in_HSE06": {"net_spin_moment_mu_B": 0, "atoms": [{"atom": "O258", "bonds_angstrom": {"O214": 1.422, "Al141": 1.799}, "bond_angles_degrees": [112.0], "iao_charge": -0.46}, {"atom": "Al141", "bonds_angstrom": {"O258": 1.799, "O198": 1.822, "O164": 1.834, "O162": 1.844, "O196": 1.893}, "iao_charge": 1.31, "iao_charge_in_the_clean_stack": 1.34}, {"atom": "O214", "bonds_angstrom": {"O258": 1.422, "Al203": 1.916, "Al257": 1.938, "Al180": 1.958}, "bond_angles_degrees": [86.1, 91.5, 113.4, 119.2, 119.3, 120.8], "iao_charge": -0.42, "iao_charge_in_the_clean_stack": -0.85}], "new_bonds_angstrom": {"Al141–O258": 1.8, "O214–O258": 1.42}, "broken_bonds_angstrom": {"Al141–O214": 2.68}, "largest_move_of_a_host_atom_angstrom": {"within 5 Å": 0.37, "beyond": 0.15}, "included_correction_for_periodic_images_eV": 0.0, "near_atoms_angstrom": {"O258": [0.0, 0.0, 0.0], "O214": [1.2, 0.22, 0.74], "Al141": [-1.02, 1.48, -0.07], "O198": [-2.14, 0.48, -1.11], "O164": [0.3, 2.61, 0.5], "Al257": [1.09, -0.39, 2.57], "O208": [2.05, -0.31, -2.01], "O162": [-1.91, 1.55, 1.54], "Al203": [1.6, 1.94, 1.47], "Al180": [2.92, 0.16, -0.19], "Al224": [-2.56, -1.25, -0.77], "O130": [-0.56, -0.93, 2.74], "O197": [-1.19, -2.24, -1.55], "Al145": [-2.05, -0.1, 2.23], "O188": [-2.64, -1.15, 0.99], "O138": [2.83, -1.64, -0.02], "Al210": [2.11, -2.17, -1.64], "O196": [-1.5, 2.91, -1.22]}}, "change of HSE06's formation energy in a cell of twice the area, eV": -0.04, "higher_forms_without_the_electronic_search": {"r²SCAN": [{"eV_higher": 0.63, "net_spin_moment_mu_B": 0, "new_bonds_angstrom": {"Al141–O258": 2.06, "O214–O258": 1.49, "Al257–O258": 1.92}, "broken_bonds_angstrom": {"O214–Al257": 2.93}}, {"eV_higher": 1.61, "net_spin_moment_mu_B": 0, "new_bonds_angstrom": {"O130–Al252": 1.94, "Al133–O225": 2.01, "Al141–O258": 1.93, "Al145–O258": 2.02, "O171–Al185": 2.19, "O188–O258": 1.52}, "broken_bonds_angstrom": {"O130–Al205": 2.88, "Al132–O225": 2.41, "Al141–O196": 2.78}}, {"eV_higher": 1.73, "net_spin_moment_mu_B": 0, "new_bonds_angstrom": {"Al141–O258": 1.95, "O188–O258": 1.52, "Al224–O258": 1.94}, "broken_bonds_angstrom": {"Al141–O196": 2.79}}]}}, {"charge": "−2", "formation_energy_eV": {"HSE06": -0.06, "HISS": 0.09, "r²SCAN": -0.82}, "in_HSE06": {"net_spin_moment_mu_B": 0, "atoms": [{"atom": "O258", "bonds_angstrom": {"Al257": 1.71, "Al145": 1.757, "Al205": 2.031}, "bond_angles_degrees": [104.6, 114.4, 121.8], "iao_charge": -0.89}, {"atom": "O130", "bonds_angstrom": {"Al257": 1.732, "Al252": 1.755}, "bond_angles_degrees": [110.1], "iao_charge": -0.95, "iao_charge_in_the_clean_stack": -0.9}, {"atom": "Al145", "bonds_angstrom": {"O188": 1.721, "O258": 1.757, "O229": 1.76, "O162": 1.786}, "bond_angles_degrees": [98.2, 106.4, 107.7, 112.1, 113.3, 118.2], "iao_charge": 1.36, "iao_charge_in_the_clean_stack": 1.38}, {"atom": "Al205", "bonds_angstrom": {"O129": 1.778, "O225": 1.818, "O202": 1.821, "O187": 1.875, "O258": 2.031}, "iao_charge": 1.31, "iao_charge_in_the_clean_stack": 1.3}, {"atom": "O186", "bonds_angstrom": {"Al230": 1.823, "Al252": 1.92, "Al136": 1.925}, "bond_angles_degrees": [96.2, 126.4, 130.7], "iao_charge": -0.9, "iao_charge_in_the_clean_stack": -0.88}, {"atom": "O202", "bonds_angstrom": {"Al165": 1.743, "Al205": 1.821, "Al136": 1.942}, "bond_angles_degrees": [94.4, 118.0, 147.0], "iao_charge": -0.9, "iao_charge_in_the_clean_stack": -0.86}, {"atom": "Al257", "bonds_angstrom": {"O258": 1.71, "O130": 1.732, "O199": 1.779, "O151": 1.793}, "bond_angles_degrees": [87.6, 97.9, 109.4, 111.9, 114.8, 132.8], "iao_charge": 1.28, "iao_charge_in_the_clean_stack": 1.31}, {"atom": "O214", "bonds_angstrom": {"Al141": 1.826, "Al180": 1.834, "Al203": 1.885}, "bond_angles_degrees": [90.5, 95.1, 156.7], "iao_charge": -0.89, "iao_charge_in_the_clean_stack": -0.85}], "new_bonds_angstrom": {"O130–Al252": 1.75, "Al145–O258": 1.76, "O171–Al185": 2.02, "Al205–O258": 2.03, "Al257–O258": 1.71}, "broken_bonds_angstrom": {"O130–Al145": 3.45, "O130–Al205": 3.53, "O186–Al205": 2.62, "O202–Al257": 2.82, "O214–Al257": 3.43}, "largest_move_of_a_host_atom_angstrom": {"within 5 Å": 2.36, "beyond": 0.87}, "included_correction_for_periodic_images_eV": 0.31, "near_atoms_angstrom": {"O214": [0.9, 0.61, 0.24], "Al141": [-0.71, 1.43, 0.01], "O198": [-1.89, 0.39, -1.04], "O258": [-0.55, -0.92, 2.31], "Al180": [2.64, 0.17, -0.15], "O162": [-1.87, 1.48, 1.49], "Al203": [1.49, 1.8, 1.58], "O208": [2.01, -0.37, -2.1], "O164": [0.25, 2.82, 0.79], "O197": [-1.13, -2.27, -1.54], "Al224": [-2.55, -1.29, -0.81], "Al145": [-2.13, -0.17, 2.12], "O138": [2.59, -1.63, 0.02], "O188": [-2.76, -1.23, 0.92], "Al210": [2.06, -2.22, -1.62], "Al257": [0.41, -0.23, 3.54], "O151": [0.88, 1.48, 3.25], "O129": [-1.19, -3.34, 1.06], "O202": [1.44, -2.61, 2.45], "Al205": [-0.35, -2.93, 2.57], "Al165": [2.86, -2.62, 1.43], "O199": [2.09, -0.52, 4.07], "O229": [-3.25, -0.23, 3.47], "O225": [-1.68, -2.68, 3.79], "O130": [-0.36, -0.43, 5.07], "Al136": [2.43, -2.31, 4.09], "O187": [-0.09, -4.72, 3.07], "Al252": [-0.85, -2.11, 5.28], "O186": [0.82, -2.98, 4.91], "Al230": [1.05, -4.72, 4.42]}}, "change of HSE06's formation energy in a cell of twice the area, eV": -0.19, "higher_forms_without_the_electronic_search": {"HSE06": [{"eV_higher": 0.06, "net_spin_moment_mu_B": 0, "new_bonds_angstrom": {"O130–Al252": 1.75, "Al137–O227": 2.29, "Al141–O258": 1.91, "Al145–O258": 1.76, "O171–Al185": 2.03, "Al257–O258": 1.73}, "broken_bonds_angstrom": {"O130–Al145": 3.33, "O130–Al205": 3.58, "Al141–O196": 2.76, "O202–Al257": 2.75, "O214–Al257": 3.29, "O237–Al247": 2.53, "Al247–O251": 2.74}}], "r²SCAN": [{"eV_higher": 0.11, "net_spin_moment_mu_B": 0, "new_bonds_angstrom": {"O130–Al252": 1.75, "Al141–O258": 1.92, "Al145–O258": 1.76, "O171–Al185": 2.03, "Al257–O258": 1.74}, "broken_bonds_angstrom": {"O130–Al145": 3.34, "O130–Al205": 3.59, "Al141–O196": 2.76, "O202–Al257": 2.76, "O214–Al257": 3.3, "O237–Al247": 2.51, "Al247–O251": 2.72}}, {"eV_higher": 0.31, "net_spin_moment_mu_B": 0, "new_bonds_angstrom": {"O130–Al252": 1.82, "Al133–O225": 1.96, "Al141–O258": 1.79, "Al145–O258": 1.86, "O164–Al212": 1.99, "Al257–O258": 1.74}, "broken_bonds_angstrom": {"O130–Al205": 3.11, "Al132–O225": 2.65, "Al141–O196": 2.62, "O214–Al257": 3.3, "O237–Al247": 2.49, "Al247–O251": 2.64}}, {"eV_higher": 0.59, "net_spin_moment_mu_B": 0, "new_bonds_angstrom": {"O129–Al224": 2.21, "O130–Al252": 1.86, "Al133–O225": 1.8, "Al141–O258": 2.09, "Al145–O258": 1.98, "O164–Al212": 1.98, "O182–Al231": 1.83, "Al224–O258": 1.87, "Al257–O258": 1.83}, "broken_bonds_angstrom": {"O130–Al205": 2.98, "Al132–O225": 2.89, "Al133–O182": 2.79, "O182–Al224": 3.16, "O214–Al257": 3.16, "Al224–O241": 3.17}}, {"eV_higher": 1.03, "net_spin_moment_mu_B": 0, "new_bonds_angstrom": {"Al141–O258": 1.84, "Al145–O221": 1.96, "O153–Al185": 1.82, "O182–Al231": 1.82, "Al224–O258": 1.78, "Al257–O258": 2.06}, "broken_bonds_angstrom": {"O140–Al180": 3.18, "Al141–O214": 3.57, "O153–Al203": 4.14, "O177–Al231": 2.59, "Al180–O208": 3.05, "O182–Al224": 3.3, "Al185–O221": 3.18, "Al224–O241": 3.19}}]}}], "to_add_to_HSE06's_formation_energies_eV": {"with O from amorphous Al₂O₃ that is in equilibrium with the element Al": 5.0}, "charges_tried_and_not_held": {"HSE06": {"−1": "a hole lay in the stack's own filled states, wholly or in part"}, "r²SCAN": {"−1": "a hole lay in the stack's own filled states, wholly or in part"}}, "agreement_of_the_functionals": {"formation_energies_of_one_sign": "1 of 2"}, "run_times": ["r²SCAN relaxation in our DFT code, 12 runs (257 to 258 atoms): 99 to 856 s each on 16 vCPUs (AMD EPYC, Intel Xeon).", "search of the defect's forms with the learned potential PET-MAD, 2 runs (258 atoms): 834 to 995 s each on 16 vCPUs (AMD EPYC, Intel Xeon).", "r²SCAN single point with a search for lower states in our DFT code, 3 runs (257 to 258 atoms): 109 to 286 s each on 32 vCPUs (AMD EPYC, Intel Xeon).", "r²SCAN rough single points on the proposed forms in our DFT code, 8 runs (258 atoms): 165 to 570 s each on 16 vCPUs (AMD EPYC, Intel Xeon, Intel Xeon 6975P-C).", "relaxations with a learned potential, and not DFT, 4 runs (258 atoms): 9 to 19 s each on one shared H100.", "r²SCAN relaxation in our DFT code, 10 runs (257 to 258 atoms): 13 to 25 s each on one H100.", "HSE06 relaxation in our DFT code, 2 runs (257 to 514 atoms): 25 to 57 s each on one H200.", "HSE06 single point with a search for lower states in our DFT code (257 atoms): 46 s on one H200.", "HSE06 relaxation in our DFT code, 6 runs (258 to 515 atoms): 19 to 58 s each on one H100.", "HSE06 single point with a search for lower states in our DFT code, 2 runs (258 atoms): 51 to 53 s each on one H100.", "HISS single point with a search for lower states in our DFT code, 2 runs (258 atoms): 65 to 67 s each on one H100.", "HISS single point with a search for lower states in our DFT code (257 atoms): 120 s on one H200.", "TASK single point with a search for lower states in our DFT code, 2 runs (258 atoms): 14 to 18 s each on one H100.", "TASK single point with a search for lower states in our DFT code (257 atoms): 106 s on 32 vCPUs (AMD EPYC)."]}